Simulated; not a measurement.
{"step": "AlH(CH3)2I* + TiI3* → Al(CH3)2I* + TiHI3*", "face": "Al₃Ti(110)", "about": "Part of a network of reactions for the thermal atomic layer deposition of Al3Ti on itself. The slab was cut from the crystal at rev-vdW-DF2's lattice (a = 3.833, c = 8.610 Å), and is 8.1 Å thick, with its lowest 57% of atoms held and Al outermost. In rev-vdW-DF2 it had the lowest surface energy of 23 endings of 9 low-index faces that aren't polar, each in its smallest cell, at chemical potentials midway between those of the film's equilibria with its two neighbouring solids. In rev-vdW-DF2's tests of this slab with Cl, CO and an adatom, a finer k-mesh than the energies' moved an energy of adsorption by up to 0.03 eV (1.9%), a wider cell (where the site was the same) by 0.007 eV (0.5%), and more held layers by 0.07 eV (4.5%), where the percentages are of those energies' mean size.", "method": "Plane-wave PAW DFT in our DFT code. rev-vdW-DF2 made the structures and vibrations, from starts that learned potentials proposed, and r²SCAN+rVV10, optB88-vdW and RPBE are single points on those structures. optB88-vdW is close kin to rev-vdW-DF2, so their agreement shows little, and RPBE has no dispersion, so it binds large fragments too weakly. A star marks what is adsorbed. Each fragment is alone in its cell on a clean face, where a film that grows is crowded and rough. Energies are electronic, with no zero-point energy unless they say so. The slab is Al66Ti18, with its lowest 48 atoms held, in a cell of 1.40 nm² by 27.5 Å, with a dipole correction. Its k-mesh is 2×2 shifted for structures and 3×3 shifted for energies, which are extrapolated from a Gaussian smearing of 0.2 eV. Each energy had a search for lower electronic states. rev-vdW-DF2's also tested for a magnet, and the other methods have spin only where it found one. Wavenumbers are with the slab held still, so by the reduced mass the stretch of a bond to one of its atoms is too low, by up to about half where that atom is much the lighter. Reactants and products are each at their lowest found, and apart, from runs that aren't among those timed here. Atoms count as bonded within 1.22 times the sum of their covalent radii plus 0.1 Å, and hollows of different stacking aren't told apart.", "search": "The learned potential PET-MAD began 18 scans and 40 guesses with the bonds half made, and refined the lowest, which it also tried at 24 other places. Another learned potential climbed from 32 copies of the lowest tops. A second search began from a low pose of AlH(CH3)2I* that DFT had relaxed. DFT tried 1 of the lowest paths, and a lower one may exist. Moves between sites and conformers are taken to be faster than the step. One calculator jumped between all these structures, which is the likely cause of any warning on its trajectory's energy.", "known_errors": ["Against 15 barriers of small molecules on Ru, Rh, Ir and NiAl, derived from measurements (three are those of functionals that match molecular beams, one of them RPBE), the mean absolute error was 0.41 eV (46% of the mean size) in rev-vdW-DF2, 0.50 (55%) in r²SCAN+rVV10, 0.35 (39%) in optB88-vdW and 0.16 (18%) in RPBE. On average rev-vdW-DF2 put the 7 from the gas 0.56 eV (77%) too low, the 5 splittings on the surface 0.29 eV (31%) too low and the 3 recombinations 0.28 eV (22%) too high. In rev-vdW-DF2, 29 differences between them of over 0.2 eV (0.87 on average) were 58% off, and 86% had the right sign. So rev-vdW-DF2 missed our pass mark (0.2 eV and 25%, with differences under 50% off and 85% right in sign). RPBE met it. Trends between faces are barely tested. No measured case had a halogen, a precursor or a large ligand, or was on Mo or a silicide.", "In all 26 whole reactions that were checked against tabulated enthalpies (of metal halides, carbonyls and RuO₄), all four methods put the way from the gaseous precursor to the film too far uphill, by a mean 1.6 to 1.9 eV a molecule (47% to 57% of the mean size). Their spread doesn't show this error, and how it's shared among the steps is unknown.", "A random 162 steps were searched again on PET-MAD alone, about three times as hard and from another seed. In rev-vdW-DF2 its top was over 0.1 eV lower (about 14% of a typical barrier) in 24, and that much higher in 11. Only 10 of the lower ones were converged saddles that lead to the products, and those were at most 0.5 eV lower.", "As a test of the program alone, VASP made r²SCAN+rVV10 single points on the same structures for 1099 steps of smaller fragments without spin. Its barriers differed from our DFT code's by a mean 0.004 eV (0.6% of their mean size), and by at most 0.03."], "outcome": "The top is a saddle that was converged on DFT's forces, with a negative curvature along its mode. DFT relaxations from its two sides gave the structures before and after it. Those could stop at 0.05 eV/Å, so either may be a shelf and no true minimum. It's the highest point of a path of several stages, not all of which DFT followed.", "top_above_the_reactants_eV": {"rev-vdW-DF2": 0.56, "r²SCAN+rVV10": 0.51, "optB88-vdW": 0.37, "RPBE": 0.46, "range": "0.19 eV, 40% of their mean size (0.19 eV without RPBE)"}, "reaction_energy_eV": {"rev-vdW-DF2": -0.17, "r²SCAN+rVV10": -0.08, "optB88-vdW": -0.17, "RPBE": -0.24, "range": "0.16 eV, 97% of their mean size (0.09 eV without RPBE)", "signs": "agree"}, "rates": {"about": "By transition-state theory, at kT/h over the highest in free energy of the top and the two sides, with no tunnelling, diffusion or count of equivalent paths. Where two fragments meet, a constant is per site, and is to be multiplied by both coverages. The adsorbate's atoms vibrate harmonically on a rigid slab, with imaginary modes and those under 50 cm⁻¹ raised to that, which understates the entropy of what is loosely bound.", "°C": [200, 300, 400], "forward": {"rev-vdW-DF2_zero_point_change_to_the_top_eV": 0.02, "rev-vdW-DF2_prefactor_over_the_top_at_300_°C_per_s": "2.9e+12", "log10_rate_constant_per_s": {"rev-vdW-DF2": [6.3, 7.4, 8.1], "r²SCAN+rVV10": [6.9, 7.8, 8.5], "optB88-vdW": [8.3, 9.0, 9.5], "RPBE": [7.4, 8.3, 8.9], "range": [2.0, 1.6, 1.4], "range_without_RPBE": [2.0, 1.6, 1.4]}}, "backward": {"rev-vdW-DF2_zero_point_change_to_the_top_eV": 0.0, "rev-vdW-DF2_prefactor_over_the_top_at_300_°C_per_s": "1.4e+13", "log10_rate_constant_per_s": {"rev-vdW-DF2": [5.3, 6.7, 7.7], "r²SCAN+rVV10": [6.9, 8.0, 8.8], "optB88-vdW": [7.3, 8.4, 9.1], "RPBE": [5.8, 7.1, 8.0], "range": [2.0, 1.7, 1.4], "range_without_RPBE": [2.0, 1.7, 1.4]}}}, "in_rev-vdW-DF2": {"apart": {"AlH(CH3)2I*": "Al to 2 Al and 1 Ti; H to 1 Ti; I to 2 Al", "TiI3*": "Ti to 4 Al and 1 Ti; I to 1 Al (×2); I to 2 Al", "Al(CH3)2I*": "Al to 4 Al and 1 Ti; I to 2 Al", "TiHI3*": "Ti to 4 Al and 1 Ti; H to 1 Al; I to 1 Al (×3)"}, "along_the_path": {"before": {"eV_against_the_top_on_the_structures_mesh": -0.09, "parting_Al1–H10_Å": 1.72, "forming_H10–Ti12_Å": 4.36, "bonded": "H to 1 Al; I to 1 Al (×3); Ti to 5 Al; I to 2 Al"}, "top": {"eV_against_the_top_on_the_structures_mesh": 0.0, "parting_Al1–H10_Å": 1.72, "forming_H10–Ti12_Å": 3.75, "bonded": "H to 1 Al; I to 1 Al (×4); Ti to 3 Al and 1 Ti"}, "after": {"eV_against_the_top_on_the_structures_mesh": -0.52, "parting_Al1–H10_Å": 1.82, "forming_H10–Ti12_Å": 1.94, "bonded": "H to 1 Al; I to 1 Al (×4); Ti to 4 Al and 1 Ti"}}, "at_the_top": {"bonds_to_the_slab_Å": {"H10–Al(s)": [1.74], "I11–Al(s)": [2.76], "Ti12–Al(s)": [2.6, 2.81, 2.81], "Ti12–Ti(s)": [3.09], "I13–Al(s)": [2.8], "I14–Al(s)": [2.86], "I15–Al(s)": [2.76]}, "own_bonds_Å": {"Al1–C2": 1.97, "Al1–C6": 1.96, "Al1–H10": 1.72, "Al1–I11": 2.76, "Ti12–I13": 2.83, "Ti12–I14": 2.81, "Ti12–I15": 2.84}, "bader_charge_e": -1.58, "bader_charges_e": {"Al1": 2.21, "C2": -0.72, "C6": -0.72, "I11": -0.72, "Ti12": 1.07, "I13": -0.61, "I14": -0.59, "I15": -0.64}, "work_function_eV": {"clean": 4.3, "with_it": 4.7}, "d_band_centre_of_the_bonded_atoms_when_clean_eV": 1.23, "moment_of_the_cell_μB": 0.82, "largest_move_of_a_slab_atom_Å": 0.24, "wavenumbers_cm-1": "21i 20 26 31 36 42 48 52 62 71 72 81 85 90 92 109 127 136 143 154 185 189 196 225 544 565 607 624 675 684 699 798 1159 1175 1392 1395 1396 1403 1641 2914 2932 2984 2997 3003 3027", "structure_Å": "Al1 0.00 0.00 3.34; C2 0.39 -1.92 3.20; H3 -0.44 -2.48 2.73; H4 0.57 -2.36 4.19; H5 1.29 -2.10 2.59; C6 0.24 1.07 4.97; H7 -0.40 0.65 5.76; H8 1.28 1.05 5.33; H9 -0.05 2.12 4.83; H10 0.41 0.79 1.87; I11 -2.68 0.43 2.83; Ti12 3.37 3.05 1.38; I13 1.18 4.25 2.72; I14 3.53 0.68 2.88; I15 5.49 4.27 2.82; Al(s) 0.42 0.68 0.13; Al(s) -2.33 0.63 0.10; Ti(s) 1.83 2.81 -1.29; Al(s) 4.51 2.84 -1.18; Al(s) 3.15 5.13 -0.17; Al(s) 3.16 0.60 0.04; Al(s) 0.42 4.92 0.11; Al(s) 5.80 4.93 0.15"}}, "run_times": ["a search for a fragment's poses with the learned potential PET-MAD (95 atoms): 582 s on 16 vCPUs (AMD EPYC).", "a search for a step's saddles with the learned potential PET-MAD, 2 runs (99 atoms): 1,849 to 2,968 s each on 16 vCPUs (AMD EPYC, Intel Xeon).", "rev-vdW-DF2 search for a saddle and its ends in our DFT code, with the learned potential PET-MAD choosing the steps, 2 runs (99 atoms): 720 to 2,288 s each on 16 vCPUs (AMD EPYC).", "rev-vdW-DF2 relaxation of a slab in our DFT code (84 atoms): 22 s on 16 vCPUs (AMD EPYC).", "rev-vdW-DF2 single point on a slab in our DFT code, with a search for lower electronic states, 3 runs (84 to 99 atoms): 15 to 395 s each on 16 vCPUs (AMD EPYC).", "r²SCAN+rVV10 single point on a slab in our DFT code, with a search for lower electronic states, 2 runs (84 to 99 atoms): 85 to 1,670 s each on 16 vCPUs (AMD EPYC).", "optB88-vdW single point on a slab in our DFT code, with a search for lower electronic states, 2 runs (84 to 99 atoms): 29 to 252 s each on 16 vCPUs (AMD EPYC).", "RPBE single point on a slab in our DFT code, with a search for lower electronic states, 2 runs (84 to 99 atoms): 21 to 151 s each on 16 vCPUs (AMD EPYC).", "searches for saddles and their ends with a learned potential, and not DFT (99 atoms): 32 s on one shared H100.", "rev-vdW-DF2 force constants of an adsorbate by finite differences in our DFT code, 3 runs (99 atoms): 655 to 2,784 s each on 16 vCPUs (AMD EPYC, Intel Xeon)."]}